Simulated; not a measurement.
{"material": "amorphous Hf₂Pr₂O₇ on GaN", "family": "amorphous insulators on GaN and silicon carbide", "design": {"channel": "GaN", "host": "Pr", "guest": "Hf", "share": 0.5, "nitrogen": 0}, "what": "one cell of amorphous Hf₂Pr₂O₇", "formula": "Hf18Pr18O63", "method": "Quenched from the melt with the learned potential PET-MAD, which also gave the vibrations, and relaxed with its cell in r²SCAN (our DFT code). The gap with vibrations is from one snapshot, so its difference from the gap at rest is noisy. A gap is at Γ. It passes over one filled level for every 20 anions, and up to as many empty ones that are spread over fewer than ten atoms. The optical permittivity is from r²SCAN in VASP.", "check_against_measurements": {"summary": "Barriers for holes were compared with 18 photoemission values from three groups, mostly of simple oxides on GaN. A change of insulator within one group's values was 0.63 eV off, against 1.03 eV for predicting no change, but among the metal oxides alone it was hardly better than predicting no change. Barriers for electrons failed the same check (1.6 eV off, no better than no change), and oxynitrides, the interface's own dipole and the other properties are unchecked.", "properties": {"barrier for holes": {"bar": "missed, with an error in a change of 0.63 eV, where 0.5 was allowed and predicting no change gives 1.03", "least_change_taken_as_resolved": "0.65 eV"}}, "failed": {"barrier for electrons": "an error in a change of 1.63 eV, against a bar of 0.50 and 1.60 for predicting no change"}}, "known_limit": "Against 12 measured cases on GaN and SiC, ten of this method's conduction edges were within about 0.8 eV, as often high as low. MgO's was about 3 eV too low, and that of an oxide of Al and Ti 1.5 eV too high. So a change in the barrier for electrons between insulators was no better than predicting none. Where our DFT code holds a lanthanide's 4f shell in the core, it uses pslibrary's PAW files with an added f projector. That projector was set by agreement with VASP, so a repeat in VASP isn't wholly independent.", "caveats": ["The learned potential treated Pr as La. DFT has Pr with its 4f shell in the core, so the edges leave out any 4f levels.", "By our own rule, a cell is partly crystallised if its cations' strongest Bragg peak is over half a perfect crystal's. Glassy ones have 0.15 to 0.4 of it, and some lie between.", "The hybrid's gaps of these glasses can miss those of real films by about 2 eV either way. Silica's is 9.9 eV against a measured 8.9 (Afanas'ev and Stesmans, 2000), and MgO's barriers on GaN are 2.3 eV for holes and 0.1 for electrons, against a measured 1.2 and 2.8 (Supardan and colleagues, 2019)."], "quench_ps": 13.8, "partly_crystallised": false, "density_g_cm3": 7.569, "optical_permittivity_zz": 4.061, "gap_ev": {"r2scan": 4.105, "hse06": 5.088, "dielectric_dependent_pbe0": 5.8, "dielectric_dependent_pbe0_with_vibrations": 5.417}, "cations": {"Hf": {"anions_around": 6.056, "median_bond_angstrom": 2.095}, "Pr": {"anions_around": 6.778, "median_bond_angstrom": 2.456}}, "largest_force_left_ev_angstrom": 0.022, "structure_from_learned_potential": {"lattice_angstrom": [[11.494, 0.0, 0.0], [0.0, 11.494, 0.0], [0.0, 0.0, 11.494]], "sites_fractional": [["O", 0.6994, 0.0851, 0.9971], ["Hf", 0.7027, 0.119, 0.6035], ["Hf", 0.0609, 0.9982, 0.0235], ["O", 0.3364, 0.3201, 0.0968], ["O", 0.083, 0.7817, 0.7273], ["O", 0.1556, 0.7165, 0.945], ["O", 0.9896, 0.5655, 0.7859], ["Hf", 0.0888, 0.6457, 0.6158], ["O", 0.8382, 0.41, 0.3727], ["O", 0.7442, 0.1614, 0.7762], ["Pr", 0.4761, 0.9759, 0.3604], ["O", 0.886, 0.3262, 0.0307], ["O", 0.7501, 0.9008, 0.1719], ["O", 0.5017, 0.7814, 0.2924], ["O", 0.5297, 0.2733, 0.9299], ["Hf", 0.997, 0.7208, 0.8763], ["O", 0.6389, 0.0126, 0.4805], ["O", 0.6284, 0.958, 0.7147], ["Pr", 0.807, 0.9535, 0.8379], ["O", 0.1358, 0.7076, 0.4636], ["O", 0.8461, 0.7582, 0.7847], ["Hf", 0.6019, 0.9352, 0.0717], ["O", 0.5031, 0.0374, 0.1737], ["O", 0.9411, 0.7243, 0.2899], ["Pr", 0.3822, 0.412, 0.9103], ["O", 0.3807, 0.7839, 0.7227], ["O", 0.1531, 0.1559, 0.9645], ["O", 0.8295, 0.9653, 0.6135], ["Pr", 0.1878, 0.1407, 0.4022], ["Pr", 0.193, 0.4966, 0.3783], ["Hf", 0.1245, 0.4359, 0.7786], ["Pr", 0.9626, 0.3184, 0.5393], ["O", 0.2021, 0.1305, 0.2067], ["O", 0.7512, 0.8134, 0.4272], ["O", 0.7562, 0.6467, 0.1431], ["O", 0.6822, 0.8353, 0.9499], ["O", 0.5102, 0.821, 0.5202], ["Hf", 0.3946, 0.6065, 0.6982], ["O", 0.5462, 0.2642, 0.3522], ["O", 0.1583, 0.4512, 0.9521], ["O", 0.0539, 0.955, 0.4213], ["Pr", 0.4108, 0.9742, 0.6583], ["Hf", 0.8078, 0.6011, 0.7068], ["O", 0.6581, 0.277, 0.543], ["Pr", 0.3444, 0.1086, 0.0646], ["Pr", 0.1075, 0.2843, 0.1177], ["Hf", 0.1098, 0.8182, 0.3161], ["O", 0.4606, 0.6094, 0.8676], ["Pr", 0.6249, 0.6533, 0.9747], ["Pr", 0.3313, 0.803, 0.9121], ["O", 0.3648, 0.0886, 0.4911], ["Hf", 0.1514, 0.5899, 0.0689], ["O", 0.8273, 0.4356, 0.6546], ["O", 0.0221, 0.8989, 0.1799], ["Pr", 0.865, 0.4789, 0.1632], ["Pr", 0.4657, 0.3965, 0.2407], ["O", 0.7422, 0.5353, 0.8594], ["O", 0.0085, 0.0328, 0.8384], ["O", 0.4849, 0.0075, 0.9277], ["O", 0.7614, 0.1356, 0.2665], ["Pr", 0.7976, 0.6197, 0.4111], ["Hf", 0.8789, 0.7814, 0.1356], ["O", 0.3833, 0.5907, 0.2972], ["Pr", 0.8181, 0.3473, 0.8325], ["O", 0.1051, 0.4687, 0.5876], ["Hf", 0.137, 0.158, 0.7852], ["O", 0.9675, 0.6393, 0.0402], ["Pr", 0.4557, 0.3056, 0.5527], ["Hf", 0.5793, 0.1341, 0.8533], ["O", 0.2806, 0.8698, 0.2956], ["Hf", 0.7933, 0.1896, 0.1063], ["Hf", 0.4954, 0.662, 0.4213], ["Hf", 0.6738, 0.848, 0.5782], ["O", 0.085, 0.1474, 0.6063], ["O", 0.6785, 0.6711, 0.6102], ["O", 0.1798, 0.6849, 0.218], ["O", 0.4436, 0.4371, 0.7076], ["Hf", 0.7195, 0.2764, 0.3684], ["O", 0.9533, 0.1181, 0.1043], ["O", 0.0801, 0.4743, 0.1872], ["Pr", 0.8421, 0.9801, 0.3628], ["O", 0.243, 0.3047, 0.7789], ["O", 0.0863, 0.3094, 0.3767], ["O", 0.9218, 0.6489, 0.572], ["O", 0.7117, 0.3347, 0.1841], ["Hf", 0.3593, 0.7346, 0.1984], ["O", 0.2406, 0.0252, 0.7472], ["O", 0.3782, 0.5934, 0.5265], ["O", 0.009, 0.3039, 0.7705], ["O", 0.3282, 0.6111, 0.0654], ["O", 0.8314, 0.1643, 0.4793], ["O", 0.2244, 0.9413, 0.0248], ["O", 0.3316, 0.359, 0.3879], ["Pr", 0.0349, 0.9517, 0.6257], ["O", 0.2297, 0.5798, 0.7377], ["O", 0.5217, 0.155, 0.6893], ["O", 0.4752, 0.8031, 0.0683], ["O", 0.9416, 0.8629, 0.9778], ["O", 0.6084, 0.542, 0.3833]]}, "structure_after_r2scan": {"lattice_angstrom": [[11.16, -0.42, 0.022], [-0.42, 11.202, 0.216], [0.022, 0.216, 11.879]], "sites_fractional": [["O", 0.7226, 0.0971, 0.9758], ["Hf", 0.6736, 0.1401, 0.5932], ["Hf", 0.0836, 0.9958, 0.9997], ["O", 0.3704, 0.353, 0.0735], ["O", 0.016, 0.7938, 0.7195], ["O", 0.1533, 0.7093, 0.9282], ["O", 0.0029, 0.5599, 0.7817], ["Hf", 0.0103, 0.6513, 0.6167], ["O", 0.8245, 0.4164, 0.3494], ["O", 0.7526, 0.1508, 0.752], ["Pr", 0.4469, 0.0169, 0.3452], ["O", 0.9176, 0.3034, 0.0389], ["O", 0.773, 0.9481, 0.1688], ["O", 0.4841, 0.8136, 0.3143], ["O", 0.5051, 0.2354, 0.9084], ["Hf", 0.9828, 0.7038, 0.8775], ["O", 0.6074, 0.0086, 0.4916], ["O", 0.62, 0.9563, 0.7196], ["Pr", 0.8275, 0.9376, 0.8102], ["O", 0.0852, 0.7377, 0.4771], ["O", 0.8019, 0.6901, 0.828], ["Hf", 0.6115, 0.9357, 0.0693], ["O", 0.5188, 0.0378, 0.1617], ["O", 0.9063, 0.7835, 0.2971], ["Pr", 0.4121, 0.4225, 0.8898], ["O", 0.3552, 0.7923, 0.7384], ["O", 0.1893, 0.1614, 0.9429], ["O", 0.8338, 0.9232, 0.5944], ["Pr", 0.1758, 0.1791, 0.3949], ["Pr", 0.1979, 0.5196, 0.414], ["Hf", 0.1486, 0.4575, 0.776], ["Pr", 0.9555, 0.3201, 0.5644], ["O", 0.2738, 0.1885, 0.2225], ["O", 0.6825, 0.7756, 0.435], ["O", 0.7623, 0.6451, 0.1627], ["O", 0.7319, 0.8351, 0.988], ["O", 0.477, 0.7952, 0.5536], ["Hf", 0.4437, 0.6534, 0.6915], ["O", 0.5425, 0.2225, 0.3161], ["O", 0.1665, 0.457, 0.9494], ["O", 0.044, 0.9804, 0.3924], ["Pr", 0.4009, 0.9711, 0.6434], ["Hf", 0.7227, 0.5427, 0.7295], ["O", 0.6232, 0.2846, 0.5115], ["Pr", 0.3783, 0.1282, 0.0502], ["Pr", 0.1369, 0.2901, 0.0867], ["Hf", 0.0967, 0.8327, 0.3041], ["O", 0.4886, 0.6359, 0.8712], ["Pr", 0.6544, 0.6442, 0.9819], ["Pr", 0.3519, 0.7946, 0.9284], ["O", 0.2973, 0.0388, 0.4873], ["Hf", 0.1436, 0.5958, 0.0711], ["O", 0.8024, 0.4006, 0.6825], ["O", 0.0426, 0.8797, 0.1467], ["Pr", 0.8686, 0.4587, 0.1527], ["Pr", 0.4374, 0.3776, 0.2587], ["O", 0.7199, 0.4705, 0.893], ["O", 0.0051, 0.0559, 0.8384], ["O", 0.5012, 0.9803, 0.9319], ["O", 0.8264, 0.1414, 0.2841], ["Pr", 0.7874, 0.6163, 0.382], ["Hf", 0.8698, 0.8027, 0.1213], ["O", 0.3744, 0.6003, 0.3086], ["Pr", 0.8416, 0.3096, 0.8548], ["O", 0.1038, 0.5035, 0.5983], ["Hf", 0.1479, 0.1669, 0.7697], ["O", 0.9589, 0.6357, 0.0432], ["Pr", 0.4461, 0.3522, 0.5862], ["Hf", 0.5886, 0.1115, 0.8405], ["O", 0.2704, 0.8906, 0.2748], ["Hf", 0.8249, 0.1539, 0.1159], ["Hf", 0.5014, 0.6722, 0.4216], ["Hf", 0.659, 0.8468, 0.5868], ["O", 0.0797, 0.1586, 0.5993], ["O", 0.6321, 0.6892, 0.6684], ["O", 0.1611, 0.679, 0.2376], ["O", 0.5456, 0.4742, 0.7135], ["Hf", 0.7197, 0.2641, 0.3497], ["O", 0.9995, 0.1055, 0.0989], ["O", 0.0786, 0.4575, 0.1736], ["Pr", 0.8299, 0.9617, 0.3791], ["O", 0.2722, 0.3153, 0.7498], ["O", 0.0739, 0.3496, 0.4083], ["O", 0.846, 0.6127, 0.5772], ["O", 0.7261, 0.2939, 0.1697], ["Hf", 0.3537, 0.7484, 0.2107], ["O", 0.2261, 0.021, 0.7267], ["O", 0.3961, 0.5693, 0.5398], ["O", 0.0292, 0.3082, 0.7656], ["O", 0.3175, 0.6404, 0.0762], ["O", 0.8154, 0.175, 0.4894], ["O", 0.2512, 0.9485, 0.019], ["O", 0.3231, 0.3509, 0.4217], ["Pr", 0.0812, 0.9524, 0.5902], ["O", 0.3036, 0.5474, 0.7563], ["O", 0.5112, 0.1588, 0.6864], ["O", 0.5009, 0.789, 0.0892], ["O", 0.9542, 0.8617, 0.9558], ["O", 0.5922, 0.5354, 0.3769]]}, "run_times": ["r²SCAN and HSE06 on the channel's crystal in our DFT code (4 atoms): 11 s on 16 vCPUs (Intel Xeon).", "melt, quench and vibrations of the glass with PET-MAD, 6 runs (99 atoms): 1,685 to 2,152 s each on 4 vCPUs (AMD EPYC).", "r²SCAN relaxation of the glass in our DFT code, 6 runs (99 atoms): 180 to 931 s each on 16 vCPUs (AMD EPYC, Intel Xeon).", "levels of the glass in our DFT code, once with HSE06 and twice with dielectric-dependent PBE0, 6 runs (99 atoms): 366 to 1,686 s each on 16 vCPUs (AMD EPYC, Intel Xeon).", "melt and quench of the insulator on the channel with PET-MAD, 10 runs (276 atoms): 1,252 to 3,711 s each on 16 vCPUs (AMD EPYC).", "r²SCAN relaxation of the stack in our DFT code, 10 runs (366 atoms): 561 to 1,647 s each on 16 vCPUs (AMD EPYC, Intel Xeon)."]}